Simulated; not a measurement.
{"formula": "CsUPuO6", "space_group": "Imma", "property": "magnetic ordering temperature, exchange couplings and magnons", "method": {"name": "r²SCAN+U (U = 1 eV on uranium and 1 eV on Pu) fit to collinear orders' energies, with a classical Monte Carlo", "program": "The DFT code and UppASD 6.0.2", "known_error": "Our tests had too few crystals with such spins to give its error."}, "notes": ["These values belong to the calculated collinear order, which may well not be the real one, and another order would have others.", "The couplings are from the energies of collinear orders, with the relaxed crystal held. 13 runs were made, in cells of up to 36 atoms. The k-meshes have 15 to 27 points. The order's distortion, which is averaged out of the structure, is left out of these runs too. It lowers the calculated order, so the model can understate that order's stability and its ordering temperature.", "The Curie–Weiss temperature is much rougher than an ordering temperature, and can have the wrong sign where couplings compete.", "With the same couplings, quantum spins S would have mean-field and Curie–Weiss temperatures (S + 1)/S times as large as these classical ones.", "With a U the couplings and magnons may still be too strong. Classical spins order too low, which can hide that in the temperature.", "The remaining notes are on the crystal's structure and ground state.", "In our tests on UO₂, CeO₂ and CeF₃, the gap in r²SCAN+U was about 1 to 3 eV too narrow (against the measured gaps in Chen and Kaltsoyannis, J. Phys. Chem. C 126, 11426, 2022; Lukens et al., Chemical Science, 2023; and Itoh et al., Journal of Luminescence, 2009).", "With spin–orbit coupling a gap in r²SCAN+U is usually too narrow, so it needn't be nearer the real one than the gap without.", "r²SCAN+U can choose the wrong magnetic order, or give one to a crystal that really has none."], "caution": "The crystal's structure or ground state is in some doubt; see the notes after the results.", "values": {"curie_temperature_K": null}, "structure": {"cell": {"a": 7.8, "b": 7.983, "c": 11.167}, "sites": [["Cs", "4e", 0, 0.25, 0.6206], ["U", "4a", 0, 0, 0], ["Pu", "4c", 0.25, 0.25, 0.25], ["O", "4e", 0, 0.25, 0.3182], ["O", "4e", 0, 0.25, 0.9368], ["O", "16j", 0.1879, 0.0572, 0.1227]], "relaxed_in": "r²SCAN+U (U = 1 eV on uranium and 1 eV on Pu)", "starting_structure": "a calculated one from the Alexandria database"}, "ground_state": {"method": "r²SCAN+U", "program": "dft", "energy_above_hull_meV_per_atom": 52, "magnetic_order": "ferromagnetic", "kind_of_order_is_decided_in_this_method": false}, "notes_on_the_results": {"notes": ["Because of the f moments of Pu, none of the figures below is given as a value.", "They are fitted to E = −Σ J e·e over pairs of unit vectors, so a positive J favours parallel spins. There are 5 couplings, out to 7.9 Å, which take in those of longer bonds. Of the couplings, 1 is too small to tell from none, and taken as none. The fit misses the energies by 0.01 meV per spin, where those energies span 12 meV per spin. The spins are Pu 3.0 μB, by the orders' net moments. Spin–orbit coupling is left out, and the functional describes the f moments of Pu badly, so what follows may be far from the truth.", "The chief couplings in meV, each with the first atom's number of such neighbours: Pu–Pu +5.60 (2 at 3.90 Å), +0.03 (4 at 6.86 Å), +0.18 (2 at 7.80 Å), +0.17 (4 at 7.89 Å).", "All of one atom's couplings add up to: Pu +12.4 meV.", "In the model this order is stable against every small turn, so no spiral, canting or other order lies lower.", "In a classical Monte Carlo (UppASD) it orders at 16 K, against 48 K in mean field. The Curie–Weiss temperature is +48 K for these classical spins.", "Magnons, by UppASD's linear spin-wave theory without anisotropy: their band is 16 meV wide, and the stiffness D of ħω = Dq² is 13 meV Å², the geometric mean of three principal values that run from 4.2 to 68. That is an exchange stiffness A of 0.09 pJ/m.", "The remaining notes are on the crystal's structure and ground state.", "The ground state's moments on plutonium are the spins alone, without the orbital moments that spin–orbit coupling brings. The real moments on plutonium, and their order, may be quite different, or they may vanish.", "The magnetic order is undecided, since the lowest states are too close to rank with confidence.", "The gap depends on the order: in r²SCAN+U and on the same k-points, another state, with opposed spins and no net moment, has a gap that is 0.07 eV wider.", "An order of the f orbitals shifts atoms by up to 0.08 Å, which is averaged out in the structure that is given."]}, "run_times": {"this_property": ["r²SCAN+U single point, 2 runs (18 atoms, 3×3×3 k-mesh, spin-polarised): 3.1 min each on 4 vCPUs (Intel Xeon).", "r²SCAN+U single point, 11 runs (36 atoms, spin-polarised): from 1.7 min (15 k-points) to 4.0 min (16 k-points) on 16 vCPUs, summing to 29 min.", "UppASD, classical Heisenberg Monte Carlo temperature scan with the model's ground state and spin waves (2 spins and 12 couplings per cell, supercells of some thousands of spins): 15 s on 16 vCPUs (AMD EPYC).", "Together these used 8.2 vCPU-hours."]}}